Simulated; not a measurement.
{"formula": "ZrSiS", "space_group": "P4/nmm", "property": "the optical frequencies, with the atoms that move in each", "method": {"name": "lattice dynamics at Γ, starting from the crystal as relaxed in optB86b-vdW", "program": "VASP 6.6.1", "run_in": "optB86b-vdW", "as_run": ["VASP calculated the vibrations at Γ from displacements in optB86b-vdW, for the relaxed crystal."], "in_general": "The harmonic frequencies at the zone centre of the primitive cell are calculated in the ground state's own method and magnetic order, for a metal or an insulator. They leave out the longitudinal shift, anharmonicity and the rest of the zone, so they can't show that a crystal is stable. Against 15 or more crystals' measurements, r²SCAN's and HSE06's highest frequency was typically 2 or 3% off, more if soft. Our DFT code gives the force constants, or VASP the forces on displaced atoms, from which our own scripts take them. The scripts impose the crystal's symmetry and the acoustic sum rule, and find the modes."}, "notes": ["VASP calculated the vibrations at Γ from displacements in optB86b-vdW, for the relaxed crystal."], "structure": {"origin_choice": 2, "cell": {"a": 3.548, "c": 8.079}, "sites": [["Zr", "2c", 0.25, 0.25, 0.2702], ["Si", "2a", 0.75, 0.25, 0], ["S", "2c", 0.25, 0.25, 0.6211]], "relaxed_in": "optB86b-vdW", "starting_structure": "a measured one from the Crystallography Open Database"}, "values": {"lowest_optical_vibration_at_Γ_in_cm⁻¹": 131, "highest_vibration_at_Γ_without_the_longitudinal_shift_in_cm⁻¹": 345}, "notes_on_the_results": {"notes": ["Optical vibrations at Γ in cm⁻¹, each with the element that has the largest share of its kinetic energy: 131 (×2, 84% Zr), 194 (×2, 78% Si), 203 (84% Zr), 273 (79% S), 283 (×2, 63% S), 296 (84% S), 300 (100% Si), 314 (×2, 69% S), 342 (75% Si), 345 (×2, 77% Si).", "Each element's frequency in cm⁻¹, if one of its atoms moved in every primitive cell, all in step, with the other atoms held, as a root mean square over sites and directions: Zr 187, Si 281 and S 268. That leaves out the forces between an atom and its own copies, the nearest 3.5 Å away, so an atom that moved alone could be far faster. The root mean square of all the frequencies at Γ, with the three acoustic ones as zero, is 249 cm⁻¹."]}, "run_times": {"this_calculation": ["VASP, optB86b-vdW forces in one displaced cell for Γ phonons, 12 runs (6 atoms, 864 k-points): 56 s to 3.1 min each on 16 vCPUs, summing to 26 min."]}}